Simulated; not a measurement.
{"formula": "C12H8CuN2O4", "space_group": "Cc", "property": "magnetic ground state among collinear orders", "method": {"name": "r²SCAN+rVV10", "program": "dft", "known_error": "On insulators without a U in our tests, it told rightly whether a magnet has a net moment or is an antiferromagnet in 124 of 135, missed measured ordered moments by 0.4 μB on average, and gave an order to 9 of 22 that really have none. Its competing phases and elements may have used any of our builds. Put on one zero, their energies agreed within 0.13 meV per atom in nine of ten, but about one magnetic run in fifty ended in another state."}, "notes": ["The moments are spins alone, and a site's is that within a sphere whose radius is about 0.4 of its atom's shortest bond.", "A label such as N1 counts that element's sites, in the structure's order.", "r²SCAN binds monovalent Cu in oxides too weakly against divalent Cu and the metal, by about 0.1 eV for each Cu atom in our test against measurement. So it makes Cu₂O unstable against CuO and Cu, though the real one is stable.", "Without a U, the gap in r²SCAN+rVV10 of a compound with moments on an open d shell can be several times too narrow."], "caution": "Some of these results are doubtful; see the notes after them.", "structure": {"cell": {"a": 4.871, "b": 24.579, "c": 11.019, "beta": 96.58}, "sites": [["N", "4a", 0, 0.0554, 0], ["N", "4a", 0.1854, 0.325, 0.2808], ["H", "4a", 0.0488, 0.462, 0.7097], ["H", "4a", 0.1972, 0.4994, 0.9448], ["H", "4a", 0.2291, 0.277, 0.7913], ["H", "4a", 0.2976, 0.2544, 0.0309], ["H", "4a", 0.326, 0.1058, 0.0641], ["H", "4a", 0.387, 0.4281, 0.093], ["H", "4a", 0.404, 0.1922, 0.9019], ["H", "4a", 0.4555, 0.337, 0.1533], ["Cu", "4a", 0.3368, 0.3865, 0.3859], ["C", "4a", 0.2052, 0.2651, 0.1123], ["C", "4a", 0.2339, 0.0226, 0.6633], ["C", "4a", 0.2345, 0.066, 0.0725], ["C", "4a", 0.2926, 0.3109, 0.179], ["C", "4a", 0.3552, 0.0655, 0.7514], ["C", "4a", 0.3577, 0.028, 0.1542], ["C", "4a", 0.3831, 0.4938, 0.5065], ["C", "4a", 0.3912, 0.2526, 0.7589], ["C", "4a", 0.3893, 0.3167, 0.5813], ["C", "4a", 0.4882, 0.2062, 0.8206], ["C", "4a", 0.4915, 0.4667, 0.0875], ["C", "4a", 0.5001, 0.2675, 0.6523], ["O", "4a", 0.0183, 0.1711, 0.9898], ["O", "4a", 0.1093, 0.4413, 0.2912], ["O", "4a", 0.186, 0.3408, 0.6123], ["O", "4a", 0.2056, 0.1036, 0.7779]], "relaxed_in": "r²SCAN+rVV10", "starting_structure": "a measured one from the Crystallography Open Database"}, "values": {"magnetic_order": "antiferromagnetic", "kind_of_order_is_decided_in_this_method": false, "net_moment_μB_per_formula_unit": 0.0, "site_moments_μB": {"N1": [0.05, -0.05], "N2": [0.06, -0.06], "Cu": [0.66, -0.66], "O1": [0.07, -0.07], "O2": [0.05, -0.05]}, "list_of_orders": [{"order": "the ground state's order (spins opposed in none of the Cu–Cu pairs at 4.87 Å, all at 7.84 Å and all at 8.84 Å)", "energy_meV_per_magnetic_atom": -0.2}, {"order": "spins opposed in none of the Cu–Cu pairs at 4.87 Å, all at 7.84 Å and none at 8.84 Å", "energy_meV_per_magnetic_atom": -0.1}, {"order": "spins opposed in none of the Cu–Cu pairs at 4.87 Å, half at 7.84 Å and half at 8.84 Å", "energy_meV_per_magnetic_atom": -0.1}, {"order": "spins opposed in none of the Cu–Cu pairs at 4.87 Å, none at 7.84 Å and all at 8.84 Å", "energy_meV_per_magnetic_atom": -0.1}, {"order": "spins opposed in all of the Cu–Cu pairs at 4.87 Å, half at 7.84 Å and all at 8.84 Å", "energy_meV_per_magnetic_atom": 0.0}, {"order": "parallel spins", "energy_meV_per_magnetic_atom": 0}]}, "ground_state": {"method": "r²SCAN+rVV10", "program": "dft", "energy_above_hull_meV_per_atom": 248}, "notes_on_the_results": {"notes": ["By their coarse meshes of k-points, the list's energies can be several meV off.", "The lowest orders that were compared lie within 1 meV per magnetic atom of each other, so in this method the crystal would order only below about 10 K, if at all, unless other pairs of spins couple more strongly.", "The magnetic order is undecided, since the lowest states are too close to rank with confidence. One of them has a net moment of 1.0 μB per formula unit, and the values are for another. Spins are parallel out to 4.87 Å, and opposed in all of the Cu–Cu pairs at 7.84 Å and in all at 8.84 Å. The spins form alternating (010) layers, 5.6 to 6.7 Å apart.", "This is the lowest state found from ten collinear starts. The list's distances and energies, per Cu, are from rougher runs with fewer k-points, on the structure relaxed from parallel spins. With the full k-points, and relaxed only where that promised a gain, this state lies 0.2 meV per Cu below parallel spins. Relaxing this order promised next to no gain, so its structure is the one to which the parallel start relaxed. The gap depends on the order: in r²SCAN+rVV10 and on the same k-points, another state, with a net moment of 1.0 μB per formula unit, has a gap that is 0.07 eV narrower. The list leaves out further states, from 0.0 up."]}}